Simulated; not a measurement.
{"formula": "Rb3ScSi2O7", "space_group": "P6_3/mmc", "property": "electric field gradients and quadrupole couplings", "method": {"name": "r²SCAN", "program": "dft", "known_error": "In our tests on 74 crystals, 83 quadrupole couplings of various elements lay typically 10% from the measured ones, and within 25% four times in five, though small ones can be far off."}, "notes": ["The gradients are for atoms at rest. Vzz is the tensor's principal value of largest size. A coupling is the size of eQVzz/h, for the isotope's tabulated quadrupole moment Q (Stone, IAEA, INDC(NDS)-0833, 2021). A site's number counts its element's sites in the structure's order.", "The remaining notes are on the crystal's structure and ground state.", "The gap in r²SCAN is typically 20 to 30% too narrow, by our tests."], "structure": {"cell": {"a": 5.716, "c": 13.696}, "sites": [["Rb", "2b", 0, 0, 0.25], ["Rb", "4f", "1/3", "2/3", 0.6042], ["Sc", "2a", 0, 0, 0], ["Si", "4f", "1/3", "2/3", 0.1273], ["O", "2c", "1/3", "2/3", 0.25], ["O", "12k", 0.1772, 0.3544, 0.0903]], "relaxed_in": "r²SCAN", "starting_structure": "a guess, made by putting other elements into another crystal's structure, and relaxing or resizing it with learned potentials"}, "values": {"sites": {"Rb1": {"Vzz_1e21_V_per_m2": -12.2, "asymmetry": 0.0, "isotope": "87Rb", "quadrupole_coupling_size_MHz": 39.4, "highest_NQR_line_MHz": 19.7}, "Rb2": {"Vzz_1e21_V_per_m2": 12.8, "asymmetry": 0.0, "isotope": "87Rb", "quadrupole_coupling_size_MHz": 41.2, "highest_NQR_line_MHz": 20.6}, "Sc": {"Vzz_1e21_V_per_m2": 0.91, "asymmetry": 0.0, "Vzz_axis": "along c", "isotope": "45Sc", "quadrupole_coupling_size_MHz": 4.85, "highest_NQR_line_MHz": 1.04}, "Si": {"Vzz_1e21_V_per_m2": 2.98, "asymmetry": 0.0}, "O1": {"Vzz_1e21_V_per_m2": 9.22, "asymmetry": 0.0, "isotope": "17O", "quadrupole_coupling_size_MHz": 5.7, "highest_NQR_line_MHz": 1.71}, "O2": {"Vzz_1e21_V_per_m2": 5.8, "asymmetry": 0.11, "isotope": "17O", "quadrupole_coupling_size_MHz": 3.59, "highest_NQR_line_MHz": 1.07}}}, "ground_state": {"method": "r²SCAN", "program": "dft", "energy_above_hull_meV_per_atom": 0, "magnetic_order": "none"}, "run_times": {"this_property": ["r²SCAN single point with electric field gradients (26 atoms, 147 k-points): 15 s on 4 vCPUs (AMD EPYC)."]}}